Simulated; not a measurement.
{"formula": "Y2RhIr3Ga4", "space_group": "P-4m2", "property": "relaxed structure and formation energy", "method": {"name": "r²SCAN", "program": "our DFT code", "known_error": "On alloys and other crystals with few anions or none in our tests, it missed measured formation enthalpies by 0.05 eV per atom and volumes by 1.5% on average. Its competing phases and elements may have used any of our builds. Put on one zero, their energies agreed within 0.13 meV per atom in nine of ten, but about one magnetic run in fifty ended in another state."}, "notes": ["A learned potential took the relaxation's first steps, and DFT finished it. No distortion of lower symmetry was looked for, except any that an order of spins or orbitals brings, so the crystal may be unstable against one.", "The values with spin–orbit coupling rest on a further run, with no atom moved. All the others leave it out. In our tests on six compounds, our DFT code and VASP differed by 0.01 eV per atom on average in the coupling's effect on the formation energy.", "The hull is built from a list of measured and predicted phases of these elements, in the same method. Most of those were relaxed by a learned potential and then loosely by DFT, which in a few left the potential's cell as it was.", "In our tests the cohesive energies of 22 transition metals missed by 0.4 eV per atom on average, and a compound carries its elements' errors in proportion.", "The states at the Fermi level are averaged over about 0.1 eV.", "A label such as Ir1 counts that element's sites, in the structure's order.", "The formation energy is relative to hcp Y (ferromagnetic in r²SCAN, unlike the real metal; the moments lower that metal by about 40 meV per Y atom), fcc Rh, fcc Ir and α-Ga.", "Our list of phases has no other structure of this formula, so none was compared."], "values": {"formation_energy_eV_per_atom": -0.83, "energy_above_hull_meV_per_atom": 9, "cohesive_energy_eV_per_atom": 5.47, "band_gap_eV": 0.0, "states_at_fermi_level_per_eV_per_atom": 0.43, "unenhanced_sommerfeld_coefficient_mJ_per_K2_per_mol_of_atoms": 1.01, "density_g_per_cm3": 10.54, "volume_Å3_per_atom": 17.9, "magnetic_order": "none", "formation_energy_with_spin_orbit_eV_per_atom": -0.817, "band_gap_with_spin_orbit_eV": 0.0, "states_at_fermi_level_with_spin_orbit_per_eV_per_atom": 0.45, "dimensions_of_bonding": 3, "is_polar": false, "nearest_neighbours_Å": {"Ir–Ga": 2.43, "Rh–Ga": 2.46, "Y–Rh": 3.18}, "neighbours": {"Y": "2 Rh at 3.18 Å, 6 Ir (2 at 3.18 and 4 at 3.26 Å) and 8 Ga (4 at 3.19 and 4 at 3.38 Å)", "Rh": "4 Ga at 2.46 Å, 4 Ir at 2.99 Å and 4 Y at 3.18 Å [distorted cuboctahedron]", "Ir1": "4 Ga at 2.46 Å, 4 Rh at 2.99 Å and 4 Y at 3.18 Å [distorted cuboctahedron]", "Ir2": "5 Ga (1 at 2.43 and 4 at 2.50 Å) and 4 Y at 3.26 Å", "Ga1 and Ga2": "4 Ir at 2.50 Å, 4 Ga at 2.99 Å and 4 Y at 3.38 Å [distorted cuboctahedron]", "Ga3": "3 Ir (1 at 2.43 and 2 at 2.46 Å), 2 Rh at 2.46 Å and 4 Y at 3.19 Å"}, "shortest_distances_of_other_pairs_Å": {"Ir–Ir": 4.0}, "lowest_mixture_of_other_formulas": [{"formula": "Y2Ir3Ga5", "space_group": "Ibam", "share_of_atoms": 0.5, "formation_energy_eV_per_atom": -0.843, "structure_is_from": "Alexandria"}, {"formula": "RhGa", "space_group": "Pm-3m", "share_of_atoms": 0.2, "formation_energy_eV_per_atom": -0.727, "structure_is_from": "the Materials Project"}, {"formula": "YIr2", "space_group": "Fd-3m", "share_of_atoms": 0.15, "formation_energy_eV_per_atom": -0.872, "structure_is_from": "the Materials Project"}, {"formula": "YIrGa", "space_group": "Pnma", "share_of_atoms": 0.15, "formation_energy_eV_per_atom": -0.944, "structure_is_from": "the Materials Project"}], "energy_above_that_mixture_meV_per_atom": 9}, "structure": {"cell": {"a": 4.223, "c": 10.036}, "sites": [["Y", "2g", 0, 0.5, 0.2366], ["Rh", "1a", 0, 0, 0], ["Ir", "1b", 0.5, 0.5, 0], ["Ir", "2g", 0, 0.5, 0.6325], ["Ga", "1c", 0.5, 0.5, 0.5], ["Ga", "1d", 0, 0, 0.5], ["Ga", "2g", 0, 0.5, 0.8746]], "relaxed_in": "r²SCAN", "before_relaxation": {"source": "a calculated one from the Alexandria database", "space_group": "P-4m2", "cell": {"a": 4.234, "c": 10.235}, "sites": [["Y", "2g", 0, 0.5, 0.2372], ["Rh", "1a", 0, 0, 0], ["Ir", "1b", 0.5, 0.5, 0], ["Ir", "2g", 0, 0.5, 0.6342], ["Ga", "1c", 0.5, 0.5, 0.5], ["Ga", "1d", 0, 0, 0.5], ["Ga", "2g", 0, 0.5, 0.8735]]}}, "notes_on_the_results": {"notes": ["No lower state came from starting with parallel or opposed spins."]}, "run_times": {"relaxation_and_ground_state": ["The learned potential PET-MAD, first guess at the structure, which DFT may not use (10 atoms): 17 s on 4 vCPUs (AMD EPYC).", "Our DFT code, r²SCAN single point, 8 runs (10 atoms): from 12 s (196 k-points, light settings) to 31 s (196 k-points, spin-polarised, light settings) on 4 vCPUs (AMD EPYC), summing to 2.6 min.", "Our DFT code, r²SCAN single point, 4 runs (20 atoms, spin-polarised, light settings): from 13 s (98 k-points) to 35 s (108 k-points) on 16 vCPUs, summing to 92 s.", "Our DFT code, r²SCAN relaxation (10 atoms, 256 k-points, 5 steps): 13 s on 16 vCPUs (AMD EPYC).", "Our DFT code, r²SCAN single point with band energies (10 atoms, 256 k-points, bands at 126 k-points): 15 s on 16 vCPUs (AMD EPYC).", "Our DFT code, r²SCAN single point with density of states (10 atoms, 147 k-points, 1,176-point k-mesh for the density of states): 29 s on 4 vCPUs (AMD EPYC).", "Our DFT code, r²SCAN+SOC single point with density of states (10 atoms, 147 k-points, 1,176-point k-mesh for the density of states): 30 s on 16 vCPUs (AMD EPYC).", "Together these used 53 vCPU-minutes."]}}